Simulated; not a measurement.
{"fragment": "Si2Cl6", "formula": "Si2Cl6", "covered_by": "I*, 6 in the cell, or 4.8 a nm²", "face": "tetragonal MoSi₂(112)", "about": "Part of a network of reactions for the thermal atomic layer deposition of MoSi2 on itself. The slab was cut from the crystal at rev-vdW-DF2's lattice (a = 3.215, c = 7.867 Å), and is 8.3 Å thick, with its lowest 57% of atoms held and Si outermost. In rev-vdW-DF2 it had the lowest surface energy of 19 endings of 9 low-index faces that aren't polar, each in its smallest cell, at chemical potentials midway between those of the film's equilibria with its two neighbouring solids. In rev-vdW-DF2's tests of this slab with Cl, CO and an adatom, a finer k-mesh than the energies' moved an energy of adsorption by up to 0.02 eV (1.8%), a wider cell (where the site was the same) by 0.03 eV (2.3%), and more held layers by 0.09 eV (7.4%), where the percentages are of those energies' mean size. Its outer atoms shift off their symmetric places, in patterns that lie within 0.02 eV a cell of one another. The film is taken to be this form of the crystal, though it may grow in another, or be amorphous.", "method": "Plane-wave PAW DFT in our DFT code. rev-vdW-DF2 made the structures and vibrations, from starts that learned potentials proposed, and r²SCAN+rVV10, optB88-vdW and RPBE are single points on those structures. optB88-vdW is close kin to rev-vdW-DF2, so their agreement shows little. RPBE has no dispersion, so it binds large fragments too weakly, to the slab and to each other. A star marks what is adsorbed. Energies are electronic, with no zero-point energy unless they say so. PET-MAD ran with D3 dispersion. The slab is Mo24Si60, with its lowest 48 atoms held, in a cell of 1.24 nm² by 30 Å, with a dipole correction. Its k-mesh is 2×2 shifted for structures and 3×3 for energies, which are extrapolated from a Gaussian smearing of 0.2 eV. Each energy had a search for lower electronic states. rev-vdW-DF2's also tested for a magnet, and the other methods have spin only where it found one. In a bond or a structure the slab's atoms are marked (s) and the layer's (l), and z is from the slab's highest atom under the layer alone. Atoms count as bonded within 1.22 times the sum of their covalent radii plus 0.1 Å, and hollows of different stacking aren't told apart. Wavenumbers are with the slab held still, so by the reduced mass the stretch of a bond to one of its atoms is too low, by up to about half where that atom is much the lighter. The layer is held still too, so the stretch of a heavy atom's bond to one of its light atoms can be several times too low. The layer's copies are spectators, and whatever the equation names is added to them. Every structure has that same count, which stay whole on the slab but are arranged anew, and its energy is taken against the layer alone, as its own search arranged it, which needn't be the lowest way. What is added can squeeze the spectators into the rest of a small cell, which can cost more than on a wide face at this coverage. Only a metal atom that is added, bare or in a complex, may bond to spectators, and not if one of its ligands is their like. Any other bond to one counts as another species, and so as another step. Whether such a layer would form, or last at a process's temperature, isn't tested here.", "the_layer_alone_in_rev-vdW-DF2": {"copies_by_their_bonds": {"I to 1 Si": 6}}, "known_errors": ["Against 9 binding energies of H, O and small molecules on Ru, Rh and Ir, derived from measurements, the mean absolute error was 0.33 eV (29% of the mean size) in rev-vdW-DF2, 0.49 (43%) in r²SCAN+rVV10, 0.33 (29%) in optB88-vdW and 0.29 (25%) in RPBE. In rev-vdW-DF2, all of them were too strong. RPBE's error is mostly that of NH₃ and two alkanes, which it binds too weakly or not at all. In rev-vdW-DF2, 7 differences between them of over 0.2 eV (0.61 on average) were 25% off, and 100% had the right sign. So rev-vdW-DF2 missed our pass mark (0.2 eV and 25%, with differences under 50% off and 85% right in sign). Trends between faces are barely tested. No measured case had a halogen, a precursor or a large ligand, or was on Mo or a compound.", "That check is of clean faces. Among spectators only two values were checked, water's binding among O on Ru and CO's barrier to burning among O on Rh (with 0.44 of a layer, against the measured 0.5), and the mean absolute error was 0.18 eV (20% of the mean size) in rev-vdW-DF2, 0.33 (37%) in r²SCAN+rVV10, 0.18 (21%) in optB88-vdW and 0.27 (30%) in RPBE. These are too few for a pass.", "A lower arrangement may exist. A fragment that is no step's reactant has seldom had such a start.", "Of 161 random states and tops on covered faces, a search twice as long from another seed found one lower by over 0.1 eV for 29 (18%), by 1.12 eV at most, and only a higher one for 25. It found one for 1 of the 2 that had none.", "In 14 random cases with no spin in the narrower cells, VASP's r²SCAN+rVV10 gave the saddles' heights over their two ends within 0.008 eV of this program's on average (1.0% of their mean size), and 0.04 eV at worst."], "search": "The learned potential PET-MAD relaxed 56 starts, and then 32 changes to the lowest. The starts brought the free molecule down onto the layer or into a hole in it, or took its poses from the clean face, so a lower form may lie behind a barrier. Another learned potential relaxed the lowest again. DFT relaxed 5 of the proposed structures.", "reaction": "Si2Cl6(g) → Si2Cl6*", "its_energy_eV": {"covered": {"rev-vdW-DF2": -0.38, "r²SCAN+rVV10": -0.44, "optB88-vdW": -0.55, "RPBE": 0.22, "range": "0.77 eV, 194% of their mean size (0.17 eV without RPBE)", "signs": "differ, but only by RPBE's"}, "clean": {"rev-vdW-DF2": -0.58, "r²SCAN+rVV10": -0.6, "optB88-vdW": -0.73, "RPBE": 0.38}}, "rise_from_the_clean_face_eV": {"rev-vdW-DF2": 0.2, "r²SCAN+rVV10": 0.16, "optB88-vdW": 0.18, "RPBE": -0.16, "range": "0.36 eV, 206% of their mean size (0.04 eV without RPBE)", "signs": "differ, but only by RPBE's"}, "in_rev-vdW-DF2": {"bonded": "it lies clear of the slab", "bonded_on_the_clean_face": "no bond to the slab", "bonds_to_the_slab_Å": "none, and the nearest contact is 5.66 Å", "own_bonds_Å": {"Cl1–Si2": 2.05, "Si2–Cl3": 2.05, "Si2–Cl4": 2.05, "Si2–Si5": 2.35, "Si5–Cl6": 2.05, "Si5–Cl7": 2.05, "Si5–Cl8": 2.05}, "bader_charge_e": -0.03, "bader_charges_e": {"Cl1": -0.72, "Si2": 2.15, "Cl3": -0.72, "Cl4": -0.73, "Si5": 2.15, "Cl6": -0.73, "Cl7": -0.72, "Cl8": -0.72}, "work_function_eV": {"the_layer_alone": 5.38, "with_it": 5.39}, "wavenumbers_cm-1": "9 12 15 25 28 31 33 60 61 116 116 122 165 166 197 198 227 330 432 561 565 572 584 593", "to_the_nearest_spectators_Å": ["Cl7–I(l) 3.94", "Cl1–I(l) 3.95", "Cl6–I(l) 4.04"], "structure_Å": "Cl1 0.00 0.00 6.35; Si2 1.65 1.21 6.53; Cl3 2.60 0.81 8.30; Cl4 2.93 0.85 4.97; Si5 0.96 3.45 6.53; Cl6 -0.32 3.82 4.98; Cl7 2.61 4.66 6.35; Cl8 0.01 3.85 8.30; I(l) 2.94 4.00 2.48; I(l) -0.31 0.70 2.48; I(l) -3.51 3.94 2.49"}, "run_times": ["a search for a fragment's layers with the learned potential PET-MAD (102 atoms): 2,400 s on 16 vCPUs (AMD EPYC).", "anneals by molecular dynamics, and relaxations with a learned potential, and not DFT (90 atoms): 137 s on one shared H100.", "relaxations with a learned potential, and not DFT, 2 runs (90 to 98 atoms): 2 s each on one shared H100.", "rev-vdW-DF2 relaxation of a slab in our DFT code, 9 runs (90 to 98 atoms): 58 to 470 s each on 16 vCPUs (AMD EPYC, Intel Xeon).", "rev-vdW-DF2 single point on a slab in our DFT code, with a search for lower electronic states, 4 runs (90 to 98 atoms): 33 to 571 s each on 16 vCPUs (AMD EPYC, Intel Xeon).", "a search for a fragment's poses with the learned potential PET-MAD (92 atoms): 610 s on 16 vCPUs (AMD EPYC).", "a search for a fragment's poses among spectators with the learned potential PET-MAD (98 atoms): 334 s on 16 vCPUs (AMD EPYC).", "r²SCAN+rVV10 single point on a slab in our DFT code, with a search for lower electronic states, 2 runs (90 to 98 atoms): 130 to 216 s each on 16 vCPUs (AMD EPYC, Intel Xeon).", "optB88-vdW single point on a slab in our DFT code, with a search for lower electronic states, 2 runs (90 to 98 atoms): 39 to 95 s each on 16 vCPUs (AMD EPYC, Intel Xeon).", "RPBE single point on a slab in our DFT code, with a search for lower electronic states, 2 runs (90 to 98 atoms): 50 to 51 s each on 16 vCPUs (AMD EPYC, Intel Xeon).", "rev-vdW-DF2 force constants of an adsorbate by finite differences in our DFT code, 2 runs (98 atoms): 367 to 456 s each on 16 vCPUs (AMD EPYC)."]}